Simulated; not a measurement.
{"formula": "MnCu6Zn5", "space_group": "Immm", "property": "relaxed structure and formation energy", "method": {"name": "r²SCAN", "program": "dft", "known_error": "On magnetic metals in our tests, it missed measured formation enthalpies by 0.08 eV per atom and volumes by 2% on average. Its competing phases and elements may have used any of our builds. Put on one zero, their energies agreed within 0.13 meV per atom in nine of ten, but about one magnetic run in fifty ended in another state."}, "notes": ["A learned potential took the relaxation's first steps, and DFT finished it. No distortion of lower symmetry was looked for, except any that an order of spins or orbitals brings, so the crystal may be unstable against one.", "The hull is built from a list of measured and predicted phases of these elements, in the same method. Most of those were relaxed by a learned potential and then loosely by DFT, which in a few left the potential's cell as it was.", "In our tests the cohesive energies of 22 transition metals missed by 0.4 eV per atom on average, and a compound carries its elements' errors in proportion.", "The states at the Fermi level are averaged over about 0.1 eV.", "A label such as Cu1 counts that element's sites, in the structure's order.", "The formation energy is relative to antiferromagnetic δ-Mn (lower in r²SCAN than its usual form), fcc Cu and hcp Zn.", "Our list of phases has no other structure of this formula, so none was compared.", "r²SCAN can give a metal moments that are too large, or that the real one lacks, and can choose the wrong order."], "caution": "Some of these results are doubtful; see the notes after them.", "structure": {"cell": {"a": 4.135, "b": 5.908, "c": 12.373}, "sites": [["Mn", "2a", 0, 0, 0], ["Cu", "4h", 0, 0.2417, 0.5], ["Cu", "8l", 0, 0.2546, 0.1699], ["Zn", "2d", 0.5, 0, 0.5], ["Zn", "4i", 0, 0, 0.3327], ["Zn", "4j", 0.5, 0, 0.1614]], "relaxed_in": "r²SCAN", "before_relaxation": {"source": "a calculated one from the Alexandria database", "space_group": "Immm", "cell": {"a": 3.845, "b": 7.029, "c": 11.617}, "sites": [["Mn", "2a", 0, 0, 0], ["Cu", "4h", 0, 0.2463, 0.5], ["Cu", "8l", 0, 0.2531, 0.1658], ["Zn", "2d", 0.5, 0, 0.5], ["Zn", "4i", 0, 0, 0.3298], ["Zn", "4j", 0.5, 0, 0.1636]]}}, "values": {"formation_energy_eV_per_atom": -0.09, "energy_above_hull_meV_per_atom": 18, "cohesive_energy_eV_per_atom": 2.92, "band_gap_eV": 0.0, "states_at_fermi_level_per_eV_per_atom": 0.26, "unenhanced_sommerfeld_coefficient_mJ_per_K2_per_mol_of_atoms": 0.61, "density_g_per_cm3": 8.38, "volume_Å3_per_atom": 12.6, "magnetic_order": "ferromagnetic", "kind_of_order_is_decided_in_this_method": false, "net_moment_μB_per_formula_unit": 4.28, "dimensions_of_bonding": 3, "is_polar": false, "nearest_neighbours_Å": {"Cu–Zn": 2.51, "Mn–Cu": 2.57}, "neighbours": {"Mn": "8 Cu (4 at 2.57 and 4 at 2.59 Å) and 6 Zn (4 at 2.87 and 2 at 2.95 Å)", "Cu1": "6 Zn at 2.51 Å, 2 Mn at 2.57 Å and 5 Cu (1 at 2.86 and 4 at 2.95 Å)", "Cu2": "7 Zn at 2.51 to 2.56 Å, 1 Mn at 2.59 Å and 6 Cu at 2.86 to 3.01 Å", "Zn1": "8 Cu (4 at 2.51 and 4 at 2.55 Å), 4 Zn at 2.93 Å and 2 Mn at 2.95 Å", "Zn2": "8 Cu (4 at 2.51 and 4 at 2.53 Å) and 6 Zn (2 at 2.93, 2 at 2.95 and 2 at 2.96 Å)", "Zn3": "8 Cu (2 at 2.51, 2 at 2.54 and 4 at 2.56 Å), 2 Mn at 2.87 Å and 4 Zn (2 at 2.95 and 2 at 2.96 Å)"}, "lowest_mixture_of_other_formulas": [{"formula": "Cu5Zn8", "space_group": "I-43m", "share_of_atoms": 0.542, "formation_energy_eV_per_atom": -0.126, "structure_is_from": "the Materials Project"}, {"formula": "Cu3Zn", "space_group": "Pm-3m", "share_of_atoms": 0.333, "formation_energy_eV_per_atom": -0.076, "structure_is_by_analogy": true}, {"formula": "Mn2Cu", "space_group": "I4/mmm", "share_of_atoms": 0.125, "formation_energy_eV_per_atom": -0.118, "structure_is_from": "our own calculations"}], "energy_above_that_mixture_meV_per_atom": 18}, "notes_on_the_results": {"notes": ["The crystal's relaxation moved far from the starting structure.", "The magnetic order is undecided, since the lowest states are too close to rank with confidence."]}, "run_times": {"relaxation_and_ground_state": ["The learned potential PET-OMat, first guess at the structure, which DFT may not use (12 atoms): 9 s on 4 vCPUs (AMD EPYC).", "r²SCAN single point, 8 runs (12 atoms, spin-polarised): from 14 s (72 k-points) to 26 s (243 k-points, light settings) on 4 vCPUs (AMD EPYC), summing to 2.6 min.", "r²SCAN single point, 22 runs (spin-polarised): from 9 s (12 atoms, 320 k-points, light settings) to 77 s (48 atoms, 72 k-points, light settings) on 16 vCPUs (AMD EPYC), summing to 9.5 min.", "r²SCAN relaxation, 13 runs (spin-polarised): from 18 s (12 atoms, 240 k-points, 5 steps) to 2.5 min (24 atoms, 270 k-points, 9 steps) on 16 vCPUs (AMD EPYC), summing to 14 min.", "r²SCAN single point with band energies (12 atoms, 560 k-points, bands at 249 k-points, spin-polarised): 29 s on 16 vCPUs (AMD EPYC).", "Together these used 6.6 vCPU-hours."]}}